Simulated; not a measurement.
{"film": "Ni2Al3", "face": "Ni₂Al₃(10-11)", "precursor": "Ni(Me-amd)2", "co_reactants": ["AlH(CH3)2"], "abbreviations": {"HMe-amd": "N,N'-dimethylacetamidine, C4H10N2", "Me-amd": "N,N'-dimethylacetamidinate, C4H9N2"}, "about": "A calculated cycle of thermal atomic layer deposition (ALD), in growth on one face of the film itself, so it says nothing of nucleation on another material. Its values are calculated, and use a measurement only where they say so. The precursor and the process may never have been tried, and volatility wasn't calculated. * marks an adsorbed species, (g) a gas and (s) a solid. Formulas show which atoms are joined, and no multiple bonds.", "caveat": "In rev-vdW-DF2's tests of this slab with Cl, CO and an adatom, a finer k-mesh than the energies' moved an energy of adsorption by up to 0.01 eV (0.9%), a wider cell (where the site was the same) by 0.01 eV (0.9%), and more held layers by 0.04 eV (2.9%), where the percentages are of those energies' mean size.", "series": ["Thermal ALD on Ni₂Al₃(10-11) with AlH(CH3)2, in which the metal's precursor changes", "Thermal ALD on Ni₂Al₃(10-11) from Ni(Me-amd)2, in which the co-reactant changes", "Thermal ALD from Ni(Me-amd)2 and AlH(CH3)2, in which the film or its face changes"], "conditions": "Ni(Me-amd)2 at 10 Pa for 2 s, then AlH(CH3)2 at 100 Pa for 10 s, each followed by 5 s in vacuum. Single AlH(CH3)2 units are in equilibrium with larger molecules, which are taken to land as such units with no barrier.", "method": {"slab": "The slab was cut from the crystal at rev-vdW-DF2's lattice (a = 4.023, c = 4.895 Å), and is 8.5 Å thick, with its lowest 56% of atoms held and Al outermost. In rev-vdW-DF2 it had the lowest surface energy of 27 endings of 9 low-index faces that aren't polar, each in its smallest cell, at chemical potentials midway between those of the film's equilibria with its two neighbouring solids.", "dft": "Plane-wave PAW DFT in our DFT code. Each adsorbed fragment and each step was calculated alone on a slab about 11 to 14 Å wide. Learned potentials proposed poses and paths, and rev-vdW-DF2 gave the structures and the adsorbates' harmonic vibrations. r²SCAN+rVV10, optB88-vdW and RPBE are single points on those. optB88-vdW is close kin to rev-vdW-DF2, so their agreement shows little. RPBE has no dispersion, and can leave a molecule unbound on those structures, which acts as a false barrier to its landing, so its kinetics means little for bulky precursors.", "network": "The steps were listed by rule: the loss of each ligand, the scissions of small fragments, chosen transfers of H and of ligands, and the ways to volatile products. A step outside that list may be faster. A metal complex or silane that any of our cycles doses is taken only in the pose in which it lands, even where a step makes it on the face. Some have a form that is lower by 0.2 to about 2 eV, so such a step can be far too slow. A larger ligand breaks down only by the one or two routes that a rough search with the learned potential PET-MAD found easiest, and takes H in one order. That choice matters: for one Ru precursor, adding other cycles' carbon fragments cut the growth 7 to 600 times, and the precursor's own deposition thousands of times. The co-reactant by itself runs on all this cycle's steps, which depend on the precursor's ligands, so its own deposit, and whether growth counts as self-limited, can differ greatly between cycles on one face.", "rates": "Harmonic transition-state theory, on the adsorbates' own modes less a saddle's lowest, with those under 50 cm⁻¹ raised to that, and ideal gases with their full entropy. There's no tunnelling, and equivalent paths count once. Diffusion and a molecule's landing in its adsorbed state are assumed to have no barrier. An atom joins or leaves a solid, with no barrier, as a bare adatom. On a flat face a lone one usually lies well above the solid, so the last ligand may leave more easily at a real step or island. A metal atom can also do so with one of the face's O, as at a kink, and in a further run with one halogen. Either can give etching, which may or may not be real. Where DFT's layers of a compound film's own elements, or of Al or Zn, gather into islands, atoms also pass straight between those and the solids, which can speed etching as well as growth, though a step's values are a lone adatom's. Other atoms first have to leave theirs.", "simulation": "Our own mean-field rate equations, with 15 sites a nm² and nothing fitted to measurements, ran from the clean face for up to 100 cycles. Residues can go on building up for thousands, so even a growth that isn't marked as still changing may later fall, or stop. By-products never return, one with a metal, Si or B but no C or H leaves no faster than its vapour pressure in that functional allows (where it isn't also a reactant, and the calculated solids and 100 Pa of O2 can make it up; RPBE's is often many powers of ten above the others', and can give false etching), and the face keeps its structure. In a cycle, residues stay on top and block the face, and a solid that their chemical potentials favour is only noted. The precursor was also run by itself, on the steps that all its cycles on this face share, and once more with its metal's carbides, nitrides, oxides and phosphides free to grow and one atomic layer of the film within reach. Any carbon of its own can also become graphite, with no barrier, in a third such run, and in no other. In those three its own O, and its N except on a nitride, are crowded as its other fragments are. No other solid has a surface of its own, so the model can miss the growth of an oxide that ends a real window. The cycles ended sooner only where they repeated exactly, or were very slow to integrate. Any others are marked as still changing if their deposit varied by over 5% plus 0.005 atoms a nm² in the last 30, unless they swing. A swing's mean can depend on the time steps. The metal and each calculated compound of the film's two elements can grow, with no barrier to nucleation or to mixing, though a bare metal atom reaches a compound only through its pure solid, and one atomic layer of the earlier film can react in each cycle, or in the whole of a reactant's run by itself. Many windows rest on that depth. Bare foreign adatoms that are under 1e-20 a site name no solid, unless the face also holds islands of them, or bare carbon chains.", "crowding": "A fragment's binding weakens as in DFT's layers of it, or of one with the same two or more atoms other than H, and steeply beyond the densest, which a small cell can make too sharp for a large ligand. Any other, and NH3, is raised by the layer's spreading pressure times its van der Waals footprint, and if it's volatile by at most its binding. Any attraction in DFT's layers is left out, unless single atoms gather into islands. A gas with a calculated vapour pressure counts as volatile above 1e-4 Pa, a sharp switch that can itself start or stop the growth. Only this cycle's own layers lend their curves, so another cycle on this face may crowd the same fragment differently. A molecule that may lie on top of the layer takes almost no room, so one that evaporates slowly can pile up past a layer. A metal complex's saddle is raised as its reactants are, and any other by the mean of its two sides. There are no hydrogen bonds between unlike species, so NH3 and H2O are hindered too much. In 5678 of our rev-vdW-DF2 calculations of a fragment or a saddle in a layer of another, made after this rule was chosen, the mean rise was 0.52 eV, and 0.80 eV by this rule, whose mean error was 0.50 eV (77% of the rises' mean size). 40% of those layers were of O, CO, Cl or F, and 75% on pure metals. A full layer can jam, since a step's products need their whole size in it, which can give a false lack of growth. Growth can be very sensitive to those sizes: making one residue 7% smaller cut one cycle's a hundredfold, and giving fragments that differ only in H their own sizes, in place of one, moved some onsets by over 200 K, in several functionals alike. The model also assumes that H crowds only H, that bare metal atoms crowd only each other, that a co-reactant's own O, N, halogen, Si, B, Al or Zn species crowd only each other (but for O beside a halide or oxide precursor), and that all the rest crowd each other. In DFT's layers those groups do crowd each other. The assumption stands in for a real layer's defects and for reactions on top of it, so the groups' amounts can add up to more than a real face holds. One further run has a single group. Where a layer was calculated in two cells, and its lone fragment binds more strongly in the wider one than in the narrower, that gain is left out, as is any smaller repulsion."}, "checks_against_measurements": ["This model missed our pass mark against published processes (70% of each outcome right, and temperatures within 50 K, better than guessing their median and 75% in order). So did an earlier version, whose cases guided its changes. It ran at its own doses, on flat faces, and is fitted to no case, but wasn't built blind to any. Growth counted, self-limited or not, at any temperature that the paper tried, unless one foreign solid stayed favoured. The figures are rev-vdW-DF2's. Its new cases are too few for a pass. Of 6 processes that grew the metal, it grew it in 3, but all of those are just old cases with one more dose. In 6 that grew an oxide or a nitride, it grew no metal, but nothing else either. For 7 precursors, its temperatures of decomposition were a mean 219 K from the published ones (42% of the absolute temperature; +162 K with its sign), or 120 K (23%; +40 K) if their carbon can become graphite, against 85 K for guessing their median. Many of the published ones are only upper bounds, and one is disputed. On the old cases, which are no test of the changes, it grew the metal in 19 of the 24 that did (RPBE in 4, and rev-vdW-DF2 in 2 if every adsorbate crowds every other), and wrongly in 3 of the 11 that didn't. It was off by 78 K (16%; +58 K) in 18 lowest reported temperatures of growth, against 47 K for guessing, and by 267 K (50%; +255 K) in 8 of decomposition, or 126 K (24%; +37 K) with graphite, against 86 K. Temperatures outside 50 to 650 °C count as those ends, and without graphite 9 of the 15 precursors didn't decompose below 650 °C. Most of the processes that grew the metal burn the ligands of Ru, Rh or Ir, and none confirms the model's growth from a chloride, or of a silicide or an aluminide.", "The model also missed our pass mark on published processes for Co, Cu, Ni, Pt, W and four nitrides, with no silicide or aluminide among them. They were listed beforehand, but the model was then changed after runs on closely related cycles, and a few weren't calculated. In rev-vdW-DF2 it grew the metal in 13 of 15 that did (7 if every adsorbate crowds every other, and 4 in RPBE), though two of those were only a Cu precursor's own decomposition. The count stayed at 13 until more of nitrogen's steps were added, which made it 14, but that came after these results had been seen, so the gain is no test. It grew the metal in just 2 of 12 more that had been set aside as poorer tests. It grew a conducting nitride in 2 of 10 that did, and only from 450 °C. Of 28 that gave an oxide, another nitride or nothing, it wrongly grew the conductor in 11 (4 with that crowding), and nothing in 14. With O₂ or O₃ as the only co-reactant, all 12 processes of Co, Cu, Ni and W really gave oxides, but it gave the metal in 7. It was off by a mean 122 K (23% of the absolute temperature; +89 K with its sign) in 11 lowest reported temperatures of growth, most of all on the nitrides, against 79 K for guessing their median. In 11 temperatures of decomposition, many only bounds and none on Cu or Ni, it was off by 264 K (51%; +264 K), or 135 K (26%; +84 K) with graphite, against 66 K. Those figures count as 650 °C the 2 that didn't grow below that, and the 7 that didn't decompose (1 with graphite).", "Against the tabulated enthalpies of 26 whole reactions of 12 precursors (halides, carbonyls and RuO₄), for each molecule of precursor, the mean absolute error was 1.57 eV (47% of the mean size) in rev-vdW-DF2, 1.59 (47%) in r²SCAN+rVV10, 1.94 (57%) in optB88-vdW and 1.76 (52%) in RPBE. Every one was too far uphill in every method, so the methods' spread doesn't show this error. VASP repeated three of them in all but RPBE, and was a further 0.05 to 0.36 eV uphill (2% to 13% of the error). In rev-vdW-DF2, 93 differences between them of over 0.3 eV (5.1 on average) were 15% off, and 95% had the right sign. So rev-vdW-DF2 missed our pass mark (0.5 eV and 15%). For 3 that burn two precursors' ligands, the mean absolute error was 5.53 eV (8.9% of the mean size) in rev-vdW-DF2, 4.46 (7.1%) in r²SCAN+rVV10, 5.67 (9.1%) in optB88-vdW and 4.88 (7.8%) in RPBE. So rev-vdW-DF2 missed our pass mark (the same).", "Against 15 barriers of small molecules on Ru, Rh, Ir and NiAl, derived from measurements (three are those of functionals that match molecular beams, one of them RPBE), the mean absolute error was 0.41 eV (46% of the mean size) in rev-vdW-DF2, 0.50 (55%) in r²SCAN+rVV10, 0.35 (39%) in optB88-vdW and 0.16 (18%) in RPBE. On average rev-vdW-DF2 put the 7 from the gas 0.56 eV (77%) too low, the 5 splittings on the surface 0.29 eV (31%) too low and the 3 recombinations 0.28 eV (22%) too high. In rev-vdW-DF2, 29 differences between them of over 0.2 eV (0.87 on average) were 58% off, and 86% had the right sign. So rev-vdW-DF2 missed our pass mark (0.2 eV and 25%, with differences under 50% off and 85% right in sign). RPBE met it. Trends between faces are barely tested. No measured case had a halogen, a precursor or a large ligand, or was on Mo or a silicide.", "Against 9 binding energies of H, O and small molecules on Ru, Rh and Ir, derived from measurements, the mean absolute error was 0.33 eV (29% of the mean size) in rev-vdW-DF2, 0.49 (43%) in r²SCAN+rVV10, 0.33 (29%) in optB88-vdW and 0.29 (25%) in RPBE. In rev-vdW-DF2, all of them were too strong. RPBE's error is mostly that of NH₃ and two alkanes, which it binds too weakly or not at all. In rev-vdW-DF2, 7 differences between them of over 0.2 eV (0.61 on average) were 25% off, and 100% had the right sign. So rev-vdW-DF2 missed our pass mark (0.2 eV and 25%, with differences under 50% off and 85% right in sign). Trends between faces are barely tested. No measured case had a halogen, a precursor or a large ligand, or was on Mo or a compound."], "this_network": {"fragments": 60, "steps": {"with a saddle": 95, "with no saddle on their lowest proposed path": 2}, "layers": 15}, "how_steps_are_given": "Each functional's list is the reaction energy and the barrier (electronic, in eV), and log10 of the rate constant per second at 200, 300 and 400 °C. All are for the bare face, and count from reactants that lie apart, so crowding changes them. A rate is the constant times each reactant's coverage, and a landing's is for one site at its dose's pressure. The bonds and the prefactor are rev-vdW-DF2's, and the prefactor goes with the electronic barrier at 300 °C. The lists of fastest steps rank only scissions, chosen transfers and desorption, and not additions or most other reverse steps, which may be faster.", "cycle": {"simulation": "rev-vdW-DF2's at 50 °C", "outcome": "growth, with solid AlN favoured; the co-reactant by itself, from the clean face, goes on depositing its own metal", "its last cycle's balance for each Ni atom, to two figures, without traces but with side reactions, which an endless supply of gas can make huge": "Ni(Me-amd)2(g) + 2.7 [AlH(CH3)2]2(g) + 0.13 [AlH(CH3)2]3(g) → 0.48 Ni2Al3(s) + 0.03 NiAl3(s) + 1.1 Al(Me-amd)(CH3)2(g) + 3.1 Al(CH3)3(g) + 0.9 CH3NC(CH3)NCH2(g) + 3.3 H2(g)", "doubt": "For its gases to leave at 50 °C, the model's crowding has to weaken their binding: CH3NC(CH3)NCH2's by at least 2.7 eV. On a real face they may stay, or react in another way.", "route": "One closed route along that cycle's net flows, for one unit of Ni2Al3. Others run beside it, so its net reaction needn't be the balance.", "net": {"reaction": "2 Ni(Me-amd)2(g) + 11/2 [AlH(CH3)2]2(g) → Ni2Al3(s) + 2 Al(Me-amd)(CH3)2(g) + 6 Al(CH3)3(g) + 2 CH3NC(CH3)NCH2(g) + 13/2 H2(g)", "electronic energy, and free energy at 200, 300 and 400 °C with each gas at 1 bar, in eV": {"rev-vdW-DF2": [-1.68, -8.33, -9.56, -10.8], "r²SCAN+rVV10": [-1.05, -7.7, -8.93, -10.18], "optB88-vdW": [-1.16, -7.8, -9.04, -10.28], "RPBE": [-2.19, -8.83, -10.07, -11.31]}, "agreement": "The functionals agree on the sign at 300 °C, where they differ by up to 1.14 eV, or 12% of its mean size.", "by_other_methods": {"about": "Enthalpy at 298 K, partly from measurement. The gases and the solid's free atoms are in each method, in Gaussians, with rev-vdW-DF2's vibrations. The atoms condense by their elements' measured enthalpies of sublimation (CRC Handbook, 2000), and a compound forms from its elements in rev-vdW-DF2. It has no spin–orbit coupling, whose lowering of a heavy atom would put deposition further downhill. No rate or simulation uses it. Against the tabulated enthalpies of 12 reductions of gaseous halides and oxides by H₂, the mean absolute error was 0.46 eV (20% of the mean size) in ωB97M-V, 0.55 (23%) in ωB97M(2) and 0.35 (15%) in CCSD(T). So ωB97M-V missed our pass mark (0.5 eV and 15%). On the 26 reactions by which the slabs' methods were checked, the mean absolute error was 0.72 eV (21% of the mean size) in ωB97M-V, 0.85 (25%) in ωB97M(2) and 0.32 (9.4%) in CCSD(T). On the 3 that burn ligands, the mean absolute error was 1.68 eV (2.7% of the mean size) in ωB97M-V, 1.68 (2.7%) in ωB97M(2) and 0.32 (2.1%) in CCSD(T) (on the 1 that gave a value). No scored case had Rh or Ir. The double hybrid ωB97M(2) can break down on Ni and Co complexes: it gives 4.0 eV for Ni(CO)4 → Ni + 4 CO, over twice CCSD(T)'s 1.9. No scored case had Co.", "enthalpy_at_25_°C_eV": {"CCSD(T)": -1.54, "ωB97M-V": -2.65, "ωB97M(2)": -0.68}}}, "doses": [{"dose": "Ni(Me-amd)2", "sum": "2 Ni(Me-amd)2(g) + 4 Al(CH3)* + Al* → Ni2Al3(s) + 2 Al(Me-amd)(CH3)2(g) + 2 CH3NC(CH3)NCH2(g) + H2(g)", "steps": [{"step": "Ni(Me-amd)2(g) → Ni(Me-amd)2*", "times": "2", "rev-vdW-DF2": [-5.42, 0.0, 3.7, 3.7, 3.7], "r²SCAN+rVV10": [-5.64, 0.0, 3.7, 3.7, 3.7], "optB88-vdW": [-5.56, 0.0, 3.7, 3.7, 3.7], "RPBE": [-3.2, 0.0, 3.7, 3.7, 3.7]}, {"step": "Ni(Me-amd)2* → Ni(Me-amd)* + Me-amd*", "times": "2", "note": "Its lowest proposed path had no saddle. Any further barrier is the height of a pose on that path over the lowest one.", "rev-vdW-DF2": [-1.15, 0.11, 11.2, 11.5, 11.7], "r²SCAN+rVV10": [-1.14, 0.1, 11.4, 11.6, 11.8], "optB88-vdW": [-1.19, 0.08, 11.6, 11.8, 11.9], "RPBE": [-1.51, 0.07, 11.7, 11.8, 12.0], "log10_prefactor": 12.5}, {"step": "Ni(Me-amd)* → Ni(CH3NC(CH3)NCH2)* + H*", "times": "2", "rev-vdW-DF2": [-0.23, 0.66, 7.1, 8.1, 8.8], "r²SCAN+rVV10": [-0.22, 0.59, 7.9, 8.8, 9.4], "optB88-vdW": [-0.29, 0.74, 6.3, 7.4, 8.3], "RPBE": [-0.11, 0.74, 6.3, 7.4, 8.2], "bonds_at_the_saddle": "C–H 1.69 Å", "log10_prefactor": 13.9}, {"step": "Ni(CH3NC(CH3)NCH2)* → Ni* + CH3NC(CH3)NCH2*", "times": "2", "rev-vdW-DF2": [-0.21, 0.67, 5.4, 6.6, 7.5], "r²SCAN+rVV10": [-0.12, 0.78, 4.1, 5.6, 6.6], "optB88-vdW": [-0.25, 0.65, 5.5, 6.7, 7.6], "RPBE": [-0.38, 0.59, 6.2, 7.3, 8.1], "bonds_at_the_saddle": "Ni–N 3.17 Å", "log10_prefactor": 12.5}, {"step": "Al(CH3)* + Me-amd* → Al(Me-amd)(CH3)*", "times": "2", "rev-vdW-DF2": [-0.02, 0.78, 3.7, 5.1, 6.1], "r²SCAN+rVV10": [0.04, 0.92, 2.2, 3.9, 5.1], "optB88-vdW": [-0.08, 0.76, 3.9, 5.3, 6.3], "RPBE": [0.49, 1.06, 0.7, 2.6, 4.0], "bonds_at_the_saddle": "Al–N 2.65 Å", "log10_prefactor": 12.0}, {"step": "CH3NC(CH3)NCH2* → CH3NC(CH3)NCH2(g)", "times": "2", "rev-vdW-DF2": [4.07, 4.07, -23.0, -15.6, -10.4], "r²SCAN+rVV10": [4.34, 4.34, -25.9, -18.0, -12.5], "optB88-vdW": [4.17, 4.17, -24.0, -16.4, -11.1], "RPBE": [2.93, 2.93, -10.8, -5.6, -1.9], "log10_prefactor": 20.2}, {"step": "Al(CH3)* → Al* + CH3*", "times": "2", "rev-vdW-DF2": [-0.22, 0.72, 4.6, 5.9, 6.8], "r²SCAN+rVV10": [-0.18, 0.81, 3.6, 5.1, 6.1], "optB88-vdW": [-0.22, 0.76, 4.2, 5.5, 6.5], "RPBE": [-0.11, 0.93, 2.4, 4.0, 5.2], "bonds_at_the_saddle": "Al–C 2.46 Å", "log10_prefactor": 12.2}, {"step": "Al(Me-amd)(CH3)* + CH3* → Al(Me-amd)(CH3)2*", "times": "2", "rev-vdW-DF2": [0.7, 1.16, -0.2, 1.9, 3.4], "r²SCAN+rVV10": [0.71, 1.23, -0.9, 1.3, 2.9], "optB88-vdW": [0.69, 1.22, -0.8, 1.4, 3.0], "RPBE": [0.83, 1.32, -1.9, 0.5, 2.3], "bonds_at_the_saddle": "Al–C 3.08 Å", "log10_prefactor": 12.1}, {"step": "Al(Me-amd)(CH3)2* → Al(Me-amd)(CH3)2(g)", "times": "2", "rev-vdW-DF2": [2.27, 2.27, -2.3, 1.9, 4.7], "r²SCAN+rVV10": [2.42, 2.42, -3.9, 0.5, 3.6], "optB88-vdW": [2.42, 2.42, -3.9, 0.5, 3.6], "RPBE": [0.51, 0.51, 13.0, 13.1, 13.1], "log10_prefactor": 21.8}, {"step": "2 H* → H2*", "rev-vdW-DF2": [0.8, 1.05, 2.4, 4.2, 5.6], "r²SCAN+rVV10": [0.92, 1.19, 0.9, 3.0, 4.5], "optB88-vdW": [0.87, 1.13, 1.5, 3.5, 5.0], "RPBE": [0.73, 1.05, 2.3, 4.2, 5.6], "bonds_at_the_saddle": "H–H 0.92 Å", "log10_prefactor": 13.4}, {"step": "H2* → H2(g)", "rev-vdW-DF2": [0.05, 0.05, 11.5, 11.4, 11.3], "r²SCAN+rVV10": [0.05, 0.05, 11.5, 11.4, 11.3], "optB88-vdW": [0.06, 0.06, 11.3, 11.3, 11.2], "RPBE": [-0.01, 0.0, 12.1, 11.9, 11.8], "log10_prefactor": 11.8}, {"step": "Ni* → Ni(s)", "times": "2", "reaction_energy_eV": {"rev-vdW-DF2": 0.06, "r²SCAN+rVV10": -0.2, "optB88-vdW": 0.13, "RPBE": 0.2}}, {"step": "1/3 Ni(s) + Al* → 1/3 NiAl3(s)", "times": "6", "reaction_energy_eV": {"rev-vdW-DF2": -0.47, "r²SCAN+rVV10": -0.54, "optB88-vdW": -0.41, "RPBE": -0.43}}, {"step": "2/3 NiAl3(s) → 1/3 Ni2Al3(s) + Al*", "times": "3", "reaction_energy_eV": {"rev-vdW-DF2": -0.01, "r²SCAN+rVV10": 0.03, "optB88-vdW": -0.1, "RPBE": -0.04}}]}, {"dose": "AlH(CH3)2", "sum": "11/2 [AlH(CH3)2]2(g) → 6 Al(CH3)3(g) + 4 Al(CH3)* + Al* + 11/2 H2(g)", "steps": [{"step": "[AlH(CH3)2]2(g) → 2 AlH(CH3)2*", "times": "11/2", "rev-vdW-DF2": [-2.11, 0.0, 4.8, 4.4, 2.9], "r²SCAN+rVV10": [-2.14, 0.0, 4.9, 4.8, 4.2], "optB88-vdW": [-2.23, 0.0, 4.8, 4.5, 3.1], "RPBE": [-1.3, 0.0, 4.7, 3.1, 1.5]}, {"step": "AlH(CH3)2* → AlH(CH3)* + CH3*", "times": "11", "rev-vdW-DF2": [-0.46, 0.18, 10.0, 10.4, 10.6], "r²SCAN+rVV10": [-0.53, 0.09, 11.1, 11.2, 11.3], "optB88-vdW": [-0.41, 0.27, 9.1, 9.6, 10.0], "RPBE": [-0.5, 0.31, 8.7, 9.2, 9.6], "bonds_at_the_saddle": "Al–C 2.40 Å", "log10_prefactor": 12.0}, {"step": "AlH(CH3)* → Al(CH3)* + H*", "times": "11", "rev-vdW-DF2": [-0.14, 0.25, 10.6, 11.1, 11.4], "r²SCAN+rVV10": [-0.17, 0.27, 10.4, 10.9, 11.2], "optB88-vdW": [-0.17, 0.23, 10.8, 11.2, 11.5], "RPBE": [-0.13, 0.27, 10.4, 10.9, 11.2], "bonds_at_the_saddle": "Al–H 3.01 Å", "log10_prefactor": 13.3}, {"step": "Al(CH3)* → Al* + CH3*", "values": "as above"}, {"step": "Al(CH3)* + CH3* → Al(CH3)2*", "times": "6", "rev-vdW-DF2": [0.64, 0.66, 5.2, 6.4, 7.3], "r²SCAN+rVV10": [0.61, 0.66, 5.1, 6.4, 7.2], "optB88-vdW": [0.7, 0.7, 4.7, 6.0, 6.9], "RPBE": [0.75, 0.76, 4.1, 5.5, 6.5], "bonds_at_the_saddle": "Al–C 2.41 Å", "log10_prefactor": 12.2}, {"step": "Al(CH3)2* + CH3* → Al(CH3)3*", "times": "6", "rev-vdW-DF2": [0.58, 0.58, 6.3, 7.4, 8.2], "r²SCAN+rVV10": [0.64, 0.66, 5.4, 6.6, 7.5], "optB88-vdW": [0.58, 0.58, 6.4, 7.5, 8.2], "RPBE": [0.65, 0.65, 5.6, 6.8, 7.6], "bonds_at_the_saddle": "Al–C 2.43 Å", "log10_prefactor": 12.5}, {"step": "Al(CH3)3* → Al(CH3)3(g)", "times": "6", "rev-vdW-DF2": [1.17, 1.17, 5.8, 7.8, 9.2], "r²SCAN+rVV10": [1.32, 1.32, 4.2, 6.5, 8.1], "optB88-vdW": [1.18, 1.18, 5.7, 7.8, 9.2], "RPBE": [0.38, 0.38, 13.0, 13.1, 13.1], "log10_prefactor": 18.1}, {"step": "2 H* → H2*", "times": "11/2", "values": "as above"}, {"step": "H2* → H2(g)", "times": "11/2", "values": "as above"}]}]}, "competing_reactions": {"fastest_steps_of_each_reactant_and_ligand": {"Ni(Me-amd)2*": [{"step": "Ni(Me-amd)2* → Ni(Me-amd)* + Me-amd*", "values": "as above"}, {"step": "Ni(Me-amd)2* → Ni(CH3NC(CH3)NCH2)(Me-amd)* + H*", "rev-vdW-DF2": [-0.66, 1.34, 0.5, 2.8, 4.4], "r²SCAN+rVV10": [-0.62, 1.5, -1.2, 1.4, 3.2], "optB88-vdW": [-0.79, 1.32, 0.7, 3.0, 4.5], "RPBE": [-0.49, 1.32, 0.7, 2.9, 4.5], "bonds_at_the_saddle": "C–H 2.14 Å", "log10_prefactor": 14.5}, {"step": "Ni(Me-amd)2* + H* → Ni(Me-amd)* + HMe-amd*", "note": "Its top is the highest of several saddles.", "rev-vdW-DF2": [-0.62, 1.47, -2.9, -0.3, 1.6], "r²SCAN+rVV10": [-0.59, 1.59, -4.2, -1.4, 0.7], "optB88-vdW": [-0.59, 1.54, -3.7, -0.9, 1.0], "RPBE": [-0.69, 1.74, -5.9, -2.7, -0.5], "bonds_at_the_saddle": "Ni–N 1.99 Å, N–H 1.53 Å", "log10_prefactor": 12.6}, {"step": "Ni(Me-amd)2* → Ni(Me-amd)2(g)", "rev-vdW-DF2": [5.42, 5.42, -35.3, -25.4, -18.4], "r²SCAN+rVV10": [5.64, 5.64, -37.6, -27.3, -20.0], "optB88-vdW": [5.56, 5.56, -36.7, -26.6, -19.4], "RPBE": [3.2, 3.2, -11.6, -5.9, -1.8], "log10_prefactor": 22.3}], "AlH(CH3)2*": [{"step": "AlH(CH3)2* → AlH(CH3)* + CH3*", "values": "as above"}, {"step": "AlH(CH3)2* → Al(CH3)2* + H*", "rev-vdW-DF2": [0.05, 0.56, 6.3, 7.3, 8.0], "r²SCAN+rVV10": [-0.09, 0.51, 6.9, 7.8, 8.4], "optB88-vdW": [0.12, 0.64, 5.6, 6.7, 7.5], "RPBE": [0.13, 0.67, 5.1, 6.4, 7.2], "bonds_at_the_saddle": "Al–H 2.76 Å", "log10_prefactor": 12.3}, {"step": "AlH(CH3)2* → AlH(CH3)2(g)", "rev-vdW-DF2": [1.83, 1.83, -1.6, 1.6, 3.8], "r²SCAN+rVV10": [1.94, 1.94, -2.9, 0.6, 3.0], "optB88-vdW": [1.9, 1.9, -2.4, 1.0, 3.3], "RPBE": [1.33, 1.33, 3.7, 5.9, 7.5], "log10_prefactor": 17.6}], "Me-amd*": [{"step": "Me-amd* → CH3CNCH3* + CH3N*", "rev-vdW-DF2": [-0.53, 0.58, 6.9, 7.8, 8.5], "r²SCAN+rVV10": [-0.58, 0.67, 5.9, 7.0, 7.8], "optB88-vdW": [-0.63, 0.51, 7.6, 8.4, 9.0], "RPBE": [-0.17, 0.84, 4.1, 5.6, 6.6], "bonds_at_the_saddle": "N–C 1.96 Å", "log10_prefactor": 12.9}, {"step": "Me-amd* → CH3NC(CH3)NCH2* + H*", "rev-vdW-DF2": [-0.2, 1.17, 0.8, 2.6, 3.9], "r²SCAN+rVV10": [-0.2, 1.26, -0.2, 1.8, 3.2], "optB88-vdW": [-0.27, 1.16, 0.9, 2.7, 4.0], "RPBE": [-0.09, 1.68, -4.6, -1.8, 0.1], "bonds_at_the_saddle": "C–H 1.65 Å", "log10_prefactor": 12.9}], "CH3*": [{"step": "CH3* → CH2* + H*", "rev-vdW-DF2": [-0.02, 1.44, -1.7, 0.7, 2.4], "r²SCAN+rVV10": [0.0, 1.56, -2.9, -0.3, 1.5], "optB88-vdW": [-0.07, 1.49, -2.2, 0.3, 2.1], "RPBE": [0.02, 1.5, -2.4, 0.2, 1.9], "bonds_at_the_saddle": "C–H 1.63 Å", "log10_prefactor": 13.4}, {"step": "CH3* → CH3(g)", "rev-vdW-DF2": [2.63, 2.63, -11.2, -6.5, -3.3], "r²SCAN+rVV10": [2.53, 2.53, -10.2, -5.7, -2.6], "optB88-vdW": [2.64, 2.64, -11.3, -6.7, -3.4], "RPBE": [2.27, 2.27, -7.3, -3.3, -0.6], "log10_prefactor": 16.6}]}, "the_precursor_alone": {"about": "One dose and purge of the precursor on the clean face at 400 °C, in rev-vdW-DF2's simulation.", "gases_given_off_less_taken_up_per_nm2": {"H2(g)": 34, "CH3CHNCH3(g)": 34, "Ni(Me-amd)2(g)": -31, "HCN(g)": 30, "CH3NC(CH3)NCH2(g)": 26, "CH3NCCH2(g)": 1.5, "C2H2(g)": 0.14}, "left_on_each_nm2": {"Ni*": 11, "N*": 5.7, "C*": 4.6, "CH*": 0.53, "Al(Me-amd)*": 0.28}, "doubt": "For its gases to leave at 400 °C, the model's crowding has to weaken their binding: CH3NC(CH3)NCH2's by at least 1.3 eV. On a real face they may stay, or react in another way.", "one_of_its_routes": "Ni(Me-amd)2(g) → Ni* + CH3NC(CH3)NCH2(g) + CH3CHNCH3(g) + HCN(g) + H2(g)", "steps": [{"step": "Ni(Me-amd)2(g) → Ni(Me-amd)2*", "values": "as above"}, {"step": "Ni(Me-amd)2* → Ni(Me-amd)* + Me-amd*", "values": "as above"}, {"step": "Ni(Me-amd)* → Ni(CH3NC(CH3)NCH2)* + H*", "values": "as above"}, {"step": "Ni(CH3NC(CH3)NCH2)* → Ni* + CH3NC(CH3)NCH2*", "values": "as above"}, {"step": "Me-amd* → CH3CNCH3* + CH3N*", "values": "as above"}, {"step": "CH3NC(CH3)NCH2* → CH3NC(CH3)NCH2(g)", "values": "as above"}, {"step": "CH3N* → CH2N* + H*", "rev-vdW-DF2": [0.03, 0.8, 5.5, 6.8, 7.7], "r²SCAN+rVV10": [-0.03, 0.9, 4.4, 5.9, 6.9], "optB88-vdW": [-0.02, 0.77, 5.8, 7.0, 7.9], "RPBE": [0.1, 0.75, 6.1, 7.2, 8.0], "bonds_at_the_saddle": "C–H 1.70 Å", "log10_prefactor": 13.8}, {"step": "CH2N* → HCN* + H*", "rev-vdW-DF2": [0.16, 1.25, 1.2, 3.3, 4.8], "r²SCAN+rVV10": [0.2, 1.31, 0.7, 2.9, 4.4], "optB88-vdW": [0.07, 1.22, 1.6, 3.6, 5.1], "RPBE": [0.24, 1.31, 0.6, 2.8, 4.4], "bonds_at_the_saddle": "C–H 1.92 Å", "log10_prefactor": 14.4}, {"step": "CH3CNCH3* + H* → CH3CHNCH3*", "rev-vdW-DF2": [-0.03, 0.54, 7.7, 8.7, 9.4], "r²SCAN+rVV10": [0.04, 0.62, 6.9, 8.0, 8.8], "optB88-vdW": [0.02, 0.59, 7.1, 8.2, 9.0], "RPBE": [-0.2, 0.31, 10.2, 10.7, 11.2], "bonds_at_the_saddle": "C–H 1.55 Å", "log10_prefactor": 13.4}, {"step": "CH3CHNCH3* → CH3CHNCH3(g)", "rev-vdW-DF2": [2.3, 2.3, -5.6, -1.4, 1.4], "r²SCAN+rVV10": [2.42, 2.42, -6.9, -2.5, 0.5], "optB88-vdW": [2.39, 2.39, -6.5, -2.2, 0.8], "RPBE": [1.36, 1.36, 4.5, 6.9, 8.5], "log10_prefactor": 18.8}, {"step": "HCN* → HCN(g)", "rev-vdW-DF2": [2.47, 2.47, -8.6, -4.1, -0.9], "r²SCAN+rVV10": [2.66, 2.66, -10.7, -5.8, -2.4], "optB88-vdW": [2.54, 2.54, -9.4, -4.7, -1.5], "RPBE": [1.73, 1.73, -0.8, 2.4, 4.6], "log10_prefactor": 17.6}, {"step": "2 H* → H2*", "values": "as above"}, {"step": "H2* → H2(g)", "values": "as above"}]}, "by_thermodynamics": {"about": "Each reactant's most favourable overall reaction by itself or with the film, whatever its rate, among the calculated solids and this network's gases, by rev-vdW-DF2's free energy at 300 °C.", "Ni(Me-amd)2": {"reaction": "5 Ni2Al3(s) + Ni(Me-amd)2(g) → 11 NiAl(s) + 4 AlN(s) + 7/2 C(s) + 9/2 CH4(g)", "electronic energy, and free energy at 200, 300 and 400 °C with each gas at 1 bar, in eV": {"rev-vdW-DF2": [-14.89, -16.93, -17.27, -17.59], "r²SCAN+rVV10": [-16.04, -18.08, -18.42, -18.74], "optB88-vdW": [-15.31, -17.34, -17.68, -18.01], "RPBE": [-13.15, -15.18, -15.52, -15.85]}, "agreement": "The functionals agree on the sign at 300 °C, where they differ by up to 2.90 eV, or 17% of its mean size."}, "AlH(CH3)2": {"reaction": "AlH(CH3)2(g) → 1/4 Al4C3(s) + H2(g) + 5/4 CH4(g)", "electronic energy, and free energy at 200, 300 and 400 °C with each gas at 1 bar, in eV": {"rev-vdW-DF2": [-1.36, -1.75, -1.82, -1.89], "r²SCAN+rVV10": [-1.48, -1.88, -1.94, -2.01], "optB88-vdW": [-1.33, -1.72, -1.79, -1.85], "RPBE": [-0.99, -1.39, -1.45, -1.52]}, "agreement": "The functionals agree on the sign at 300 °C, where they differ by up to 0.49 eV, or 28% of its mean size."}}, "decomposition_in_the_gas": {"method": "Single points in Gaussian bases in our DFT code, on PBE0-D3(BJ) structures, for the single steps that a search with the learned potential OrbMol-v2 found likeliest. Saddles have transition-state theory's rates, and bonds that break without one a ceiling, from rejoining at every collision. The rates are for 10 Pa of the vapour in 100 Pa of N2, and are forward ones alone, so less is lost where the products rejoin. Surfaces, chains and routes of several steps aren't counted, and can be far faster. Against 5 measured rates of silanes' and aluminium alkyls' eliminations at high pressure, the rates were off by a mean factor of 18.1 in ωB97M-V, 19.8 in PBE0-D3(BJ) and 86.0 in r²SCAN-D4. As free-energy barriers, in ωB97M-V, 8 differences between them of over 0.2 eV (0.68 on average) were 29% off, and 100% had the right sign. So ωB97M-V missed our pass mark (tenfold, with differences under 50% off and 85% right in sign). No transition metal's rate was checked, nor the slowing at low pressure. These rates aren't in the simulation.", "Ni(Me-amd)2": {"fastest_at_400_°C": "Ni(Me-amd)2 → NiH(Me-amd) + CH3NC(CH3)NCH2", "doubts": ["Some of these results are doubtful; see the notes after them."], "log10 of a ceiling on the calculated channels' forward rate per second at 200, 300 and 400 °C": {"ωB97M-V": [-7.4, -2.3, 1.3], "PBE0-D3(BJ)": [-8.8, -3.4, 0.4], "r²SCAN-D4": [-7.5, -3.5, -0.3], "ωB97M(2)": [-10.5, -4.7, -1.8], "CCSD(T)": [-9.3, -5.1, -1.8]}, "notes_on_the_results": {"doubts": ["The fastest channel, Ni(Me-amd)2 → NiH(Me-amd) + CH3NC(CH3)NCH2, needs a change of spin, so its real rate may be lower by many powers of ten.", "ωB97M-V's energy of Ni(Me-amd)2 → NiH(Me-amd) + CH3NC(CH3)NCH2 is 43 kJ/mol below CCSD(T)'s 326 (both electronic), so the main value is unsure.", "The energy of Ni(Me-amd)2 → NiH(Me-amd) + CH3NC(CH3)NCH2 by ωB97M(2) lies 43 kJ/mol outside the other functionals' 283 to 305 (all electronic). Either side may be wrong."]}}, "AlH(CH3)2": {"fastest_at_400_°C": "AlH(CH3)2 → AlH(CH3) + CH3", "log10 of a ceiling on the calculated channels' forward rate per second at 200, 300 and 400 °C": {"ωB97M-V": [-20.9, -14.0, -9.5], "PBE0-D3(BJ)": [-19.9, -12.5, -7.8], "r²SCAN-D4": [-18.8, -11.5, -6.9], "ωB97M(2)": [-21.1, -13.9, -9.3], "CCSD(T)": [-20.2, -13.2, -8.7]}, "notes_on_the_results": {"doubts": ["The splitting of Al2H2(CH3)4 or Al3H3(CH3)6 isn't counted as decomposition. In ωB97M-V, under 0.1% of the formula units in 10 Pa are single AlH(CH3)2 at 100 °C, and 99.9% at 400 °C. The total lacks their reactions with each other, and the oligomers' own channels."]}}}}, "simulated_growth": {"about": "Simulated every 25 °C. Growth is the metal's atoms a nm² in the last cycle, and counts from 0.15. It's unlimited, as in chemical vapour deposition, if it's over 30 or if a dose of the precursor by itself still deposits over a quarter as much after 200 to 1,900 s of it, on the shared steps, which lack any traps or routes that this cycle's add. That deposit may then still be changing, by tenfold or more. What one reactant deposits otherwise is named at about that share, and etching is a net loss of the metal. Such rates assume an endless supply of gas. Self-limited growth needn't be saturated, since the cycle may clear the residues that stop a reactant by itself. A window is where growth is self-limited, the metal's share of the deposit is within 9 at.% of the film's, the precursor doesn't go on depositing with its residues, and no foreign solid is named. One is named only if it's favoured at the end of every dose (in unlimited growth, of the precursor's), among the elements and the incomplete set of compounds, nearly all binary, that were calculated. The face also has to hold over one atom a nm² of each of its foreign elements, even if only in whole ligands, so a solid may be favoured within a window too. Of several, the one that gains most for each of its atoms is named, though another may be more stable. Where the cycles swing, and no solid passes that test in all of them, one that passes it in over half of them is named. All four functionals put every checked deposition from a halide, a carbonyl or RuO4 too far uphill, by about half of its enthalpy's mean size, so a lack of growth, or etching, may be false even where they agree.", "doubt": "Any metal from the precursor by itself grows at this compound face's rates, though it would soon cover the face, so such growth may be false. As the precursor lands, a ligand already lets go of much of its hold on the metal, so its binding includes that, and its first barriers aren't those of the whole molecule. Whether a search finds such a form is partly chance, and can make similar precursors' binding differ by over 2 eV. The precursor's carbon has no sink in the model's main runs, so any that stays shuts the face, and limits the growth by assumption. A lack of deposition by the precursor alone, or a window's upper end, is therefore no sign that it's stable. In the other limit, if its carbon can also become graphite with no barrier, which may be too easy, the precursor alone first goes on depositing at 100 °C in rev-vdW-DF2. Only bare C atoms and chains become graphite, so any other fragments can jam the face, and delay that by over 100 K. At 225 °C in rev-vdW-DF2; 75 and 225 °C in optB88-vdW the cycles don't settle, but swing, and their mean is given. Such swings need the model's uniform layer, and may not be real. In rev-vdW-DF2 at 75 to 150, 225 to 275 and 325 to 400 °C a dose converts or removes nearly all of the main solid in the one layer within reach, so with a deeper reach it might go on. Near or below the simulated amounts of C* and N*, DFT's layers rebuild the face or react, so their saturation is unsure, and a real face may go on reacting.", "rev-vdW-DF2": {"outcomes": {"50 °C": "growth, with solid AlN favoured; the co-reactant by itself, from the clean face, goes on depositing its own metal", "75 °C": "growth, with solid AlN favoured; a dose converts or removes nearly all of the main solid within reach, so the amounts may depend on that assumed depth; the co-reactant by itself, from the clean face, goes on depositing its own metal", "100 °C": "growth, off the film's composition, with solid AlN favoured; a dose converts or removes nearly all of the main solid within reach, so the amounts may depend on that assumed depth; the co-reactant by itself, from the clean face, goes on depositing its own metal", "125 to 150 °C": "the cycles deposit an excess of the co-reactant's metal, off the film's composition, with solid AlN favoured; a dose converts or removes nearly all of the main solid within reach, so the amounts may depend on that assumed depth; the co-reactant by itself, from the clean face, goes on depositing its own metal", "175 to 200 °C": "the cycles deposit an excess of the co-reactant's metal, with solid C favoured; the co-reactant by itself, from the clean face, goes on depositing its own metal", "225 to 250 °C": "the cycles deposit an excess of the co-reactant's metal, off the film's composition, with solid C favoured; a dose converts or removes nearly all of the main solid within reach, so the amounts may depend on that assumed depth; the co-reactant by itself, from the clean face, goes on depositing its own metal", "275 °C": "the cycles deposit an excess of the co-reactant's metal, off the film's composition, with solid AlN favoured; a dose converts or removes nearly all of the main solid within reach, so the amounts may depend on that assumed depth; the co-reactant by itself, from the clean face, goes on depositing its own metal", "300 °C": "the cycles deposit an excess of the co-reactant's metal, off the film's composition, with solid AlN favoured; the co-reactant by itself, from the clean face, goes on depositing its own metal", "325 °C": "the cycles deposit an excess of the co-reactant's metal, off the film's composition, with solid AlN favoured; a dose converts or removes nearly all of the main solid within reach, so the amounts may depend on that assumed depth; the co-reactant by itself, from the clean face, goes on depositing its own metal", "350 to 625 °C": "the cycles deposit an excess of the co-reactant's metal, off the film's composition, with solid C favoured; a dose converts or removes nearly all of the main solid within reach, so the amounts may depend on that assumed depth; the co-reactant by itself, from the clean face, goes on depositing its own metal", "650 °C": "unlimited growth, off the film's composition, with solid C favoured; a dose converts or removes nearly all of the main solid within reach, so the amounts may depend on that assumed depth; the co-reactant by itself, from the clean face, goes on depositing its own metal"}, "°C": [100, 150, 200, 250, 300, 350, 400], "Ni in a cycle": [9.9, 6.9, 0, 7.5, 4.5, 8.6, 15], "Al in a cycle": [38, 120, 6.0, 2300, 210000, 63000, 680000], "Ni from the precursor alone, with no sink for its carbon": [0.44, 0.015, 0, 0, 0.019, 0.026, 0.023], "the same if its residues can form solids": [0.44, 0.015, 0, 0.19, 0.076, 0, 0], "Ni from the precursor alone, if its residues can form solids, and its carbon graphite, with no barrier": [0.44, 0.015, 0, 0.19, 0.076, 0, 0], "atoms from AlH(CH3)2 alone, in one dose after a long exposure of the clean face": [820, 5300, 32000, 250000, 980000, 1800000, 2100000], "still_changing_in_the_last_cycle": "125 to 200, 250 to 275 and 350 °C", "where_the_layer_swings_from_cycle_to_cycle_so_that_the_last_ones'_mean_is_given": "225 °C", "C left in broken ligands by its first dose": [11, 5.0, 5.2, 5.2, 4.8, 4.9, 5.2]}, "r²SCAN+rVV10": {"outcomes": {"50 °C": "no growth of Ni2Al3, with solid AlN favoured", "75 to 100 °C": "growth, with solid AlN favoured; the co-reactant by itself, from the clean face, goes on depositing its own metal", "125 °C": "growth, with solid AlN favoured; a dose converts or removes nearly all of the main solid within reach, so the amounts may depend on that assumed depth; the co-reactant by itself, from the clean face, goes on depositing its own metal", "150 °C": "the cycles deposit an excess of the co-reactant's metal, off the film's composition, with solid AlN favoured; the co-reactant by itself, from the clean face, goes on depositing its own metal", "175 °C": "the cycles deposit an excess of the co-reactant's metal, off the film's composition, with solid AlN favoured; a dose converts or removes nearly all of the main solid within reach, so the amounts may depend on that assumed depth; the co-reactant by itself, from the clean face, goes on depositing its own metal", "200 °C": "the cycles deposit an excess of the co-reactant's metal, with solid C favoured; the co-reactant by itself, from the clean face, goes on depositing its own metal", "225 °C": "the cycles deposit an excess of the co-reactant's metal, off the film's composition, with solid C favoured; a dose converts or removes nearly all of the main solid within reach, so the amounts may depend on that assumed depth; the co-reactant by itself, from the clean face, goes on depositing its own metal", "250 °C": "the cycles deposit an excess of the co-reactant's metal, off the film's composition, with solid C favoured; the co-reactant by itself, from the clean face, goes on depositing its own metal", "275 to 475 °C": "the cycles deposit an excess of the co-reactant's metal, off the film's composition, with solid AlN favoured; a dose converts or removes nearly all of the main solid within reach, so the amounts may depend on that assumed depth; the co-reactant by itself, from the clean face, goes on depositing its own metal", "500 to 650 °C": "the cycles deposit an excess of the co-reactant's metal, off the film's composition, with solid C favoured; a dose converts or removes nearly all of the main solid within reach, so the amounts may depend on that assumed depth; the co-reactant by itself, from the clean face, goes on depositing its own metal"}, "°C": [100, 150, 200, 250, 300, 350, 400], "Ni in a cycle": [1.4, 7.8, 0, 2.7, 5.9, 6.2, 6.9], "Al in a cycle": [2.2, 52, 1.8, 1300, 63000, 56000, 850000], "Ni from the precursor alone, with no sink for its carbon": [0, 0.0052, 0, 0, 0, 0.024, 0.02], "Ni from the precursor alone, if its residues can form solids, and its carbon graphite, with no barrier": [0, 0.0052, 0, 0, 0.021, 0.043, 0.016], "atoms from AlH(CH3)2 alone, in one dose after a long exposure of the clean face": [11, 370, 2800, 25000, 170000, 740000, 1900000], "still_changing_in_the_last_cycle": "175 to 250 and 300 to 325 °C", "C left in broken ligands by its first dose": [14, 12, 5.3, 5.3, 4.9, 4.8, 4.9], "at_50_°C_where_the_cycles_give_no_growth": {"left_on_each_nm2": {"AlH2(CH3)*": 8.2, "CH3NC(CH3)NCH2*": 4.5, "H*": 3.0, "Al*": 0.17}, "most_limiting_step": "CH3NC(CH3)NCH2* → CH3NC(CH3)NCH2(g), in the dose and purge of AlH(CH3)2. Its barrier on the bare face is 4.34 eV. Made ten times faster both ways, it raises the growth a few cycles later from 0.039 to 0.065, the most of 14 tried that pile up no residue. Over the last 20 of 200 more cycles the mean growth is 0.064 with that haste, and 0.039 without."}}, "optB88-vdW": {"outcomes": {"50 °C": "growth, with solid AlN favoured; the co-reactant by itself, from the clean face, goes on depositing its own metal", "75 °C": "growth, with solid AlN favoured; a dose converts or removes nearly all of the main solid within reach, so the amounts may depend on that assumed depth; the co-reactant by itself, from the clean face, goes on depositing its own metal", "100 to 150 °C": "growth, with solid AlN favoured; the co-reactant by itself, from the clean face, goes on depositing its own metal", "175 to 200 °C": "no growth of Ni2Al3, with solid C favoured; the co-reactant by itself, from the clean face, goes on depositing its own metal", "225 °C": "growth, off the film's composition, with solid C favoured; a dose converts or removes nearly all of the main solid within reach, so the amounts may depend on that assumed depth; the co-reactant by itself, from the clean face, goes on depositing its own metal", "250 to 375 °C": "the cycles deposit an excess of the co-reactant's metal, off the film's composition, with solid C favoured; the co-reactant by itself, from the clean face, goes on depositing its own metal", "400 to 650 °C": "the cycles deposit an excess of the co-reactant's metal, off the film's composition, with solid C favoured; a dose converts or removes nearly all of the main solid within reach, so the amounts may depend on that assumed depth; the co-reactant by itself, from the clean face, goes on depositing its own metal"}, "°C": [100, 150, 200, 250, 300, 350, 400], "Ni in a cycle": [4.1, 2.7, 0, 3.7, 3.5, 3.8, 6.2], "Al in a cycle": [6.3, 4.5, 0.35, 79, 910, 690, 7600], "Ni from the precursor alone, with no sink for its carbon": [0.024, 0, 0, 0, 0.0082, 0, 0.006], "Ni from the precursor alone, if its residues can form solids, and its carbon graphite, with no barrier": [0.024, 0, 0, 0.019, 0.021, 0, 0], "atoms from AlH(CH3)2 alone, in one dose after a long exposure of the clean face": [130, 1300, 2300, 1700, 22000, 58000, 120000], "still_changing_in_the_last_cycle": "150 to 175 and 350 to 375 °C", "earlier_cycles_that_did_grow_where_the_last_doesn't,_if_ten_or_more": {"175 °C": 16}, "where_the_layer_swings_from_cycle_to_cycle_so_that_the_last_ones'_mean_is_given": "75 and 225 °C", "C left in broken ligands by its first dose": [9.7, 5.1, 5.3, 5.3, 5.0, 4.9, 5.3]}, "RPBE": {"outcomes": {"50 to 75 °C": "growth, with solid AlN favoured; the co-reactant by itself, from the clean face, goes on depositing its own metal", "100 to 125 °C": "growth, off the film's composition, with solid AlN favoured; the co-reactant by itself, from the clean face, goes on depositing its own metal", "150 to 175 °C": "the cycles deposit an excess of the co-reactant's metal, off the film's composition, with solid AlN favoured; the co-reactant by itself, from the clean face, goes on depositing its own metal", "200 to 300 °C": "the cycles deposit an excess of the co-reactant's metal, with solid AlN favoured; the co-reactant by itself, from the clean face, goes on depositing its own metal", "325 to 475 °C": "the cycles deposit an excess of the co-reactant's metal, with solid C favoured; the co-reactant by itself, from the clean face, goes on depositing its own metal", "500 to 650 °C": "the cycles deposit an excess of the co-reactant's metal, off the film's composition, with solid C favoured; the co-reactant by itself, from the clean face, goes on depositing its own metal"}, "°C": [100, 150, 200, 250, 300, 350, 400], "Ni in a cycle": [2.1, 1.6, 0.019, 0, 0, 0, 0], "Al in a cycle": [6.2, 54, 160, 930, 2900, 5100, 8500], "Ni from the precursor alone, with no sink for its carbon": [0.37, 0, 0, 0, 0, 0, 0], "Ni from the precursor alone, if its residues can form solids, and its carbon graphite, with no barrier": [0.37, 0, 0, 0, 0, 0, 0.017], "atoms from AlH(CH3)2 alone, in one dose after a long exposure of the clean face": [1300, 11000, 2800, 5100, 3200, 4800, 8400], "still_changing_in_the_last_cycle": "125 and 175 to 200 °C", "C left in broken ligands by its first dose": [5.8, 3.6, 3.8, 4.6, 3.7, 3.0, 2.9]}, "rev-vdW-DF2, if every adsorbate crowds every other": {"50 to 75 °C": "no growth of Ni2Al3, with solid AlN favoured", "100 to 275 °C": "no growth of Ni2Al3, with solid AlN favoured; the co-reactant by itself, from the clean face, goes on depositing its own metal", "300 to 525 °C": "the cycles deposit an excess of the co-reactant's metal, with solid AlN favoured; the co-reactant by itself, from the clean face, goes on depositing its own metal", "550 to 650 °C": "the cycles deposit an excess of the co-reactant's metal, off the film's composition, with solid AlN favoured; the co-reactant by itself, from the clean face, goes on depositing its own metal"}}, "one_simulated_cycle": {"about": "Cycle 100 of rev-vdW-DF2's simulation at 50 °C, on each nm². Only the largest amounts are given.", "doses": [{"dose": "Ni(Me-amd)2", "gases_given_off_less_taken_up": {"Ni(Me-amd)2(g)": -1.2, "H2(g)": 1.1, "CH3NC(CH3)NCH2(g)": 1.0, "Al(Me-amd)(CH3)2(g)": 0.88, "Al(CH3)3(g)": 0.015, "AlH(CH3)2(g)": 0.0063}, "left_after_its_purge": {"CH3NC(CH3)NCH2*": 4.1, "Al(CH3)*": 3.8, "H*": 2.8, "Al*": 1.9, "AlH2(CH3)*": 1.4, "AlH(CH3)*": 0.82}, "change_in_solids": {"Ni2Al3(s)": 0.63, "NiAl3(s)": -0.16, "Ni3Al4(s)": 0.036}}, {"dose": "AlH(CH3)2", "gases_given_off_less_taken_up": {"Al(CH3)3(g)": 3.8, "[AlH(CH3)2]2(g)": -3.2, "H2(g)": 2.9, "Al(Me-amd)(CH3)2(g)": 0.43, "[AlH(CH3)2]3(g)": -0.16, "CH3NC(CH3)NCH2(g)": 0.067, "AlH(CH3)2(g)": -0.048}, "left_after_its_purge": {"Al(CH3)*": 5.3, "CH3NC(CH3)NCH2*": 4.0, "H*": 2.8, "Al*": 2.6, "AlH2(CH3)*": 1.9, "AlH(CH3)*": 1.1}, "change_in_solids": {"NiAl3(s)": 0.2, "Ni2Al3(s)": -0.053, "Ni3Al4(s)": -0.03}}]}, "simulated_window_up_to_400_°C": {"rev-vdW-DF2": "none", "r²SCAN+rVV10": "none", "optB88-vdW": "none", "RPBE": "none", "agreement": "No functional has one.", "rev-vdW-DF2, if every adsorbate crowds every other": "none"}}